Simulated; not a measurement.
{"formula": "Ti2GaN", "space_group": "P6_3/mmc", "property": "the elastic constants, and the bulk, shear and Young's moduli", "method": {"name": "small strains, starting from the crystal as relaxed in vdW-DF-cx", "program": "VASP 6.6.1", "run_in": "vdW-DF-cx", "as_run": ["VASP strained the relaxed crystal, in vdW-DF-cx."], "in_general": "The cell is strained slightly along each independent direction, its atoms are relaxed, and the elastic constants are read from the stresses, in the ground state's own method and magnetic order. The moduli are Hill's means for a dense polycrystal at 0 K. They say how a perfect crystal gives at first, and nothing of when it yields or breaks. Our DFT code, VASP or ABINIT gives the forces and stresses, and our own scripts fit the constants to them. Outside our DFT code they also relax the atoms, and they correct VASP's stress for its cutoff."}, "notes": ["VASP strained the relaxed crystal, in vdW-DF-cx."], "structure": {"cell": {"a": 2.984, "c": 13.205}, "sites": [["Ti", "4f", "1/3", "2/3", 0.5868], ["Ga", "2c", "1/3", "2/3", 0.25], ["N", "2a", 0, 0, 0]], "relaxed_in": "vdW-DF-cx", "starting_structure": "a calculated one from the Materials Project"}, "values": {"bulk_modulus_in_GPa": 170, "shear_modulus_in_GPa": 116, "Young's_modulus_in_GPa": 284}, "notes_on_the_results": {"notes": ["Elastic constants in GPa (atoms relaxed under strains of about 2%, x along a and y in the plane of a and b): C₁₁ = 318, C₁₂ = 85.6, C₁₃ = 107, C₃₃ = 295, C₄₄ = 129.", "A polycrystal, by Hill's mean: bulk modulus 170 GPa, shear modulus 116 GPa, Young's modulus 284 GPa, Poisson's ratio 0.22."]}, "run_times": {"this_calculation": ["The learned potential PET-OMat, finite-difference Hessian to precondition DFT's relaxation, 4 runs (8 atoms): 8 to 9 s each on 4 vCPUs (Intel Xeon), summing to 34 s.", "VASP, vdW-DF-cx relaxation in a fixed cell for the elastic constants, 4 runs (8 atoms, 2,645 k-points, 3 steps): 6.5 to 36 min each on 16 vCPUs (AMD EPYC), summing to 76 min.", "Together these used 20 vCPU-hours."]}}